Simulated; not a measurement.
{"formula": "AgInAl4Se8", "space_group": "C2", "property": "electronic permittivity and Born charges", "method": {"name": "HSE06 perturbation theory, with the ions held, on the structure from r²SCAN+rVV10", "program": "dft", "known_error": "In our tests of HSE06 on 19 crystals without moments, the electronic permittivity was typically 2% from the measured one, and at worst 35% too low."}, "notes": ["The indices and the reflectance, at normal incidence, hold well below the gap and above the vibrations, and the polarisability is by Clausius and Mossotti's relation. A single permittivity is a mean over directions, and the single index and the reflectance follow from the mean electronic permittivity. The principal indices are listed lowest first, and the birefringence is their spread.", "Tensors have x along a and y in the plane of a and b, and a Born tensor is that of the atom at its site's listed position, with a row for each direction of the field. An element's sites are numbered in the structure's order.", "The structure's stability wasn't tested in HSE06.", "The remaining notes are on the crystal's structure and ground state.", "r²SCAN+rVV10 puts Cu's and Ag's filled d levels too high, so such a compound's gap is typically 0.6 to 1.1 eV too narrow, and can close."], "caution": "Some of these results are doubtful; see the notes after them.", "values": {"electronic_permittivity": 5.84, "refractive_index": 2.42, "principal_refractive_indices": [2.404, 2.416, 2.428], "birefringence": 0.024, "reflectance_below_the_gap": 0.172, "electronic_polarisability_Å3_per_formula_unit": 52.1, "electronic_permittivity_tensor": [[5.9, 0, 0.01], [0, 5.78, 0], [0.01, 0, 5.84]], "born_charges_e": [{"site": "Ag", "mean": 1.0, "tensor": [[1.06, 0, 0.02], [0, 0.89, 0], [-0.08, 0, 1.06]]}, {"site": "In", "mean": 2.87, "tensor": [[3.03, 0, 0.32], [0, 2.55, 0], [-0.32, 0, 3.04]]}, {"site": "Al1", "mean": 2.56, "tensor": [[2.51, 0, -0.48], [0, 2.43, 0], [0.5, 0, 2.75]]}, {"site": "Al2", "mean": 2.54, "tensor": [[2.67, 0, -0.49], [0, 2.52, 0], [0.43, 0, 2.44]]}, {"site": "Al3", "mean": 2.5, "tensor": [[2.33, 0.14, 0.03], [0.07, 2.81, -0.14], [-0.01, 0.16, 2.34]]}, {"site": "Se1", "mean": -1.8, "tensor": [[-1.33, 0.64, 0.07], [0.71, -1.76, -0.13], [-0.04, -0.19, -2.31]]}, {"site": "Se2", "mean": -1.68, "tensor": [[-1.48, -0.48, 0.33], [-0.56, -1.74, 0.21], [0.18, 0.34, -1.82]]}, {"site": "Se3", "mean": -1.81, "tensor": [[-2.26, -0.1, -0.06], [-0.01, -1.82, -0.72], [-0.11, -0.59, -1.35]]}, {"site": "Se4", "mean": -1.7, "tensor": [[-1.9, -0.45, -0.05], [-0.34, -1.7, -0.54], [-0.28, -0.52, -1.5]]}]}, "structure": {"cell": {"a": 8.102, "b": 10.757, "c": 8.107, "beta": 90.42}, "sites": [["Ag", "2a", 0, 0, 0], ["In", "2b", 0, 0.5121, 0.5], ["Al", "2a", 0, 0.5201, 0], ["Al", "2b", 0, 0.9911, 0.5], ["Al", "4c", 0.2419, 0.7567, 0.243], ["Se", "4c", -0.0013, 0.3735, 0.7663], ["Se", "4c", 0.0105, 0.863, 0.734], ["Se", "4c", 0.227, 0.1411, 0.4978], ["Se", "4c", 0.2393, 0.6441, 0.9938]], "relaxed_in": "r²SCAN+rVV10", "starting_structure": "a calculated one from the Materials Project"}, "ground_state": {"method": "r²SCAN+rVV10", "program": "dft", "energy_above_hull_meV_per_atom": 1, "magnetic_order": "none"}, "notes_on_the_results": {"notes": ["Those differ slightly, which adds to the error of any difference between the runs, and can by itself fail a check.", "The field's k-mesh was a little too coarse. So HSE06's response is corrected by two thirds of the change that r²SCAN shows from that mesh to a converged one, since HSE06's electronic permittivity changed by about that share in our tests. Uncorrected, the mean electronic permittivity is 5.73.", "Where the gap without exact exchange is narrow or closed, as it is here, HSE06's electronic permittivity can be far off."]}, "run_times": {"this_property": ["HSE06 single point (14 atoms, 24 k-points): 39 s on 16 vCPUs (Intel Xeon).", "HSE06 DFPT permittivity and Born charges with their ground state (14 atoms, 24 k-points): 16 min on 32 vCPUs (Intel Xeon).", "r²SCAN DFPT permittivity and Born charges with their ground state (14 atoms, 24 k-points): 52 s on 16 vCPUs (AMD EPYC).", "r²SCAN DFPT permittivity and Born charges with their ground state (14 atoms, 60 k-points, further k-points of its own for the field's response): 61 s on 16 vCPUs (AMD EPYC).", "Together these used 9.3 vCPU-hours."]}}